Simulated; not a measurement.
{"material": "ZrOs₂ on SiGe(110)", "family": "metallic compounds on silicon and germanium", "design": {"semiconductor": "SiGe", "face": "(110)", "contact": "ZrOs2"}, "name": "ZrOs₂ on SiGe(110)", "semiconductor": "SiGe", "semiconductor_face": "(110)", "contact": "ZrOs2", "contact_structure": "relaxed from COD 1539255", "contact_space_group": "P6_3/mmc", "spin": "none, so any magnetic order is left out", "terminating_element": null, "segregated_element": null, "method": "Periodic cells of alternating semiconductor and contact, each with two interfaces and its own orientation of the contact, which takes the strain. The learned potential PET-MAD chose each cell's endings and arrangement. Our DFT code then relaxed all but the semiconductor's middle in r²SCAN (PAW, 480 eV). A barrier joins r²SCAN's Fermi level to the bulk's HSE06 band edges through the electrostatic potential in that middle, with spin–orbit coupling in the valence edge. It and the interface energy are means of the cell's two interfaces. The interface energy is against the bulk semiconductor and the strained contact, whose strain energy is the learned potential's, at the chemical potentials given, and against the pure element for any added atoms. A relaxation has settled once its forces are under 0.12 eV/Å and the next step promises under 0.03 eV, or once they are under 0.35 eV/Å and two steps have gained under 0.03 eV.", "check_against_measurements": {"summary": "This method failed its comparison with measurements on such contacts. Against published barriers of 12 compound contacts on Si and Ge, half of them sputtered nitrides and most with one reading, it was 0.30 eV off (root mean square). The difference between two contacts was 0.36 eV off, which is worse than the 0.26 eV of predicting none, and had the right sign in only 7 of 18 pairs that differ by 0.2 eV or more. Three of the nitrides, including the worst miss, had an amorphous layer at the interface, which the calculation lacks, but it fails without them too. SiGe and interface energies are unchecked. So these values are this method's, and aren't known to be a real contact's.", "properties": {}}, "notes": ["every interface is clean and at 0 K; the search lets the outer 3 to 4 Å of each crystal mix, which for a reactive metal can take up most or all of the contact, as that may be only 11 Å thick", "the search is short and can miss the lowest arrangement, and the barriers have no image lowering or band bending", "the k-mesh is shifted to leave out the zone's centre, so states at a band's very edge aren't sampled; a negative barrier means that the Fermi level lies in the band, and its size is rough", "VASP supplied the band edges' small steps from the k-mesh to the true extrema, and the spin–orbit shift", "SiGe is an ordered crystal, which stands for the alloy with equal parts"], "caution": "Some of these results are doubtful; see the notes after them.", "electron_barrier_eV": 0.47, "hole_barrier_eV": 0.57, "hse06_band_gap_eV": 1.03, "interface_energy_J_per_m2": 0.33, "values_are": "means over the cells", "cells_without_a_result": 0, "barrier_standard_error_eV": 0.14, "barrier_standard_error_is": "from the 0.14 eV by which such a contact's cells usually scatter", "chemical_potentials_against_the_elements_eV": {"Si": 0.01, "Ge": 0.01, "Zr": -0.65, "Os": -0.32}, "cells": [{"contact_face": "(10-11)", "contact_strains_percent": [6.7, 1.2], "area_angstrom2": 108.7, "formula": "Ge65Os54Si67Zr33", "electron_barrier_eV": 0.47, "hole_barrier_eV": 0.57, "interface_energy_J_per_m2": 0.33, "k_mesh": [6, 2, 1], "largest_force_eV_per_angstrom": 0.215, "relaxation_settled": true, "thickest_mixed_layer_angstrom": 1.8, "contact_atoms": 87, "contact_atoms_over_3.6_angstrom_from_the_semiconductors": 55, "structure_from_the_learned_potential": {"lattice_angstrom": [[0.0, 5.545, 0.0], [-19.603, 0.0, 0.0], [7.146, -2.817, 39.303]], "species": ["Os", "Os", "Os", "Os", "Os", "Os", "Os", "Os", "Os", "Os", "Zr", "Zr", "Zr", "Zr", "Os", "Os", "Os", "Os", "Zr", "Zr", "Si", "Os", "Os", "Zr", "Si", "Si", "Si", "Ge", "Si", "Ge", "Si", "Ge", "Si", "Zr", "Ge", "Ge", "Ge", "Si", "Si", "Si", "Ge", "Ge", "Ge", "Ge", "Si", "Si", "Si", "Si", "Ge", "Ge", "Si", "Ge", "Si", "Si", "Ge", "Ge", "Si", "Si", "Si", "Si", "Si", "Ge", "Ge", "Ge", "Ge", "Ge", "Si", "Si", "Si", "Si", "Si", "Ge", "Ge", "Ge", "Ge", "Ge", "Si", "Si", "Si", "Si", "Si", "Ge", "Ge", "Ge", "Ge", "Ge", "Si", "Si", "Si", "Si", "Si", "Ge", "Ge", "Ge", "Ge", "Ge", "Si", "Si", "Si", "Si", "Si", "Ge", "Ge", "Ge", "Ge", "Ge", "Si", "Si", "Si", "Si", "Si", "Ge", "Ge", "Ge", "Ge", "Ge", "Si", "Si", "Si", "Si", "Si", "Ge", "Ge", "Ge", "Ge", "Ge", "Ge", "Ge", "Si", "Si", "Ge", "Si", "Ge", "Ge", "Si", "Si", "Si", "Si", "Ge", "Ge", "Ge", "Ge", "Si", "Si", "Ge", "Si", "Ge", "Ge", "Zr", "Si", "Zr", "Si", "Ge", "Ge", "Si", "Ge", "Si", "Zr", "Si", "Os", "Os", "Zr", "Zr", "Os", "Os", "Os", "Os", "Zr", "Zr", "Zr", "Zr", "Os", "Os", "Os", "Os", "Os", "Os", "Os", "Os", "Os", "Os", "Zr", "Zr", "Os", "Os", "Zr", "Zr", "Os", "Os", "Zr", "Zr", "Os", "Os", "Zr", "Zr", "Os", "Os", "Os", "Os", "Os", "Os", "Os", "Os", "Os", "Os", "Zr", "Zr", "Os", "Os", "Zr", "Zr", "Os", "Os", "Zr", "Zr", "Os", "Os", "Zr", "Zr"], "cartesian_positions_angstrom": [[-8.006, 2.654, -16.167], [-17.857, 5.345, -16.115], [-17.853, 2.415, -16.11], [-8.065, 5.244, -16.142], [-0.546, 3.892, -15.87], [-10.262, 1.24, -15.876], [-12.51, 5.452, -15.746], [-2.804, 5.266, -15.485], [-2.821, 2.514, -15.49], [-12.639, 2.63, -15.25], [-5.59, 1.248, -15.088], [-15.404, 3.793, -14.972], [-0.454, 1.141, -14.388], [-10.151, 3.848, -14.328], [-16.873, 1.149, -14.088], [-7.099, 3.938, -14.086], [-14.304, 0.912, -13.942], [-4.408, 3.905, -13.904], [-18.275, 3.911, -13.648], [-8.412, 1.093, -13.666], [-12.954, 4.512, -13.601], [-11.284, 0.881, -13.406], [-1.72, 3.83, -13.369], [-3.207, 1.056, -12.85], [-5.856, 5.495, -12.695], [-12.951, 2.344, -12.559], [-5.91, 2.316, -12.458], [-15.782, 4.961, -12.4], [-18.229, 1.441, -12.185], [-8.231, 3.809, -11.9], [-0.78, 2.364, -11.823], [-0.464, 5.192, -11.839], [-10.3, 2.341, -11.792], [-15.618, 2.292, -11.766], [-11.376, 4.553, -11.689], [-3.494, 3.74, -11.548], [-5.914, 1.376, -10.124], [-7.904, 5.445, -10.009], [-15.575, 5.375, -9.951], [-3.84, 5.598, -9.966], [-13.695, 1.436, -9.866], [-17.548, 1.228, -9.767], [-1.858, 1.548, -9.757], [-9.841, 1.344, -9.666], [-11.807, 5.547, -9.603], [-0.019, 5.583, -9.557], [-5.872, 2.777, -8.022], [-17.604, 2.733, -7.878], [-7.809, 4.191, -7.925], [-3.959, 4.267, -7.905], [-13.726, 2.685, -7.818], [-15.641, 4.108, -7.867], [-9.76, 2.796, -7.795], [-2.028, 2.865, -7.796], [-11.787, 4.078, -7.749], [-19.587, 4.077, -7.753], [-11.752, -0.004, -5.859], [-7.803, 0.003, -5.918], [-3.963, 0.027, -5.89], [0.002, 0.014, -5.867], [-15.682, -0.025, -5.901], [-13.726, 1.349, -5.848], [-9.773, 1.372, -5.869], [-5.883, 1.458, -5.953], [-1.987, 1.388, -5.89], [-17.622, 1.38, -5.886], [-9.802, 2.772, -3.921], [-5.881, 2.772, -3.921], [-1.96, 2.772, -3.921], [-17.643, 2.772, -3.921], [-13.722, 2.772, -3.921], [-11.762, 4.158, -3.921], [-7.841, 4.158, -3.921], [-3.921, 4.158, -3.921], [0.0, 4.158, -3.921], [-15.682, 4.158, -3.921], [-7.841, 0.0, -1.96], [-3.921, 0.0, -1.96], [0.0, 0.0, -1.96], [-15.682, 0.0, -1.96], [-11.762, 0.0, -1.96], [-9.802, 1.386, -1.96], [-5.881, 1.386, -1.96], [-1.96, 1.386, -1.96], [-17.643, 1.386, -1.96], [-13.722, 1.386, -1.96], [-5.881, 2.772, 0.0], [-1.96, 2.772, 0.0], [-17.643, 2.772, 0.0], [-13.722, 2.772, 0.0], [-9.802, 2.772, 0.0], [-7.841, 4.158, 0.0], [-3.921, 4.158, 0.0], [0.0, 4.158, 0.0], [-15.682, 4.158, 0.0], [-11.762, 4.158, 0.0], [-3.921, 0.0, 1.96], [0.0, 0.0, 1.96], [-15.682, 0.0, 1.96], [-11.762, 0.0, 1.96], [-7.841, 0.0, 1.96], [-5.881, 1.386, 1.96], [-1.96, 1.386, 1.96], [-17.643, 1.386, 1.96], [-13.722, 1.386, 1.96], [-9.802, 1.386, 1.96], [-1.96, 2.772, 3.921], [-17.643, 2.772, 3.921], [-13.722, 2.772, 3.921], [-9.802, 2.772, 3.921], [-5.881, 2.772, 3.921], [-3.921, 4.158, 3.921], [0.0, 4.158, 3.921], [-15.682, 4.158, 3.921], [-11.762, 4.158, 3.921], [-7.841, 4.158, 3.921], [-0.013, 0.003, 5.912], [-15.694, -0.012, 5.875], [-11.764, -0.022, 5.901], [-7.856, -0.004, 5.883], [-3.9, 0.022, 5.884], [-1.953, 1.426, 5.933], [-17.652, 1.379, 5.867], [-13.724, 1.347, 5.838], [-9.821, 1.382, 5.896], [-5.872, 1.38, 5.884], [-7.868, 4.064, 7.784], [-15.651, 4.107, 7.803], [-5.834, 2.83, 7.803], [-17.648, 2.779, 7.808], [-11.817, 4.103, 7.858], [-13.73, 2.693, 7.788], [-3.92, 4.259, 7.89], [-19.572, 4.203, 7.92], [-9.858, 2.726, 7.896], [-1.953, 2.851, 7.924], [-7.847, 5.541, 9.617], [-15.599, 5.545, 9.71], [-5.991, 1.496, 9.76], [-17.555, 1.369, 9.723], [-9.936, 1.193, 9.762], [-13.76, 1.494, 9.834], [-11.928, 5.396, 9.926], [-3.997, 0.052, 9.944], [-1.924, 1.6, 9.971], [-19.491, 5.478, 10.008], [-4.407, 3.748, 11.558], [-7.262, 2.472, 11.722], [-12.011, 2.346, 11.794], [-17.102, 2.481, 11.79], [-1.985, 5.29, 11.868], [-7.435, 5.272, 11.885], [-15.726, 4.706, 11.924], [-19.076, 3.992, 12.056], [-9.367, 1.3, 12.182], [-11.864, 5.02, 12.41], [-2.041, 2.343, 12.518], [-4.803, 1.084, 12.835], [-14.593, 2.785, 12.987], [-6.225, 3.948, 13.352], [-16.204, 1.047, 13.456], [-19.039, 1.127, 13.622], [-9.283, 3.933, 13.615], [-3.495, 3.885, 13.922], [-13.259, 1.041, 13.978], [-0.859, 3.884, 14.1], [-10.698, 1.164, 14.092], [-17.217, 3.904, 14.302], [-7.511, 1.138, 14.365], [-12.228, 3.817, 14.919], [-2.312, 1.049, 14.939], [-14.931, 2.508, 15.428], [-5.133, 2.484, 15.455], [-5.094, 5.243, 15.468], [-14.912, 5.324, 15.552], [-7.378, 3.869, 15.841], [-17.214, 1.078, 15.868], [-9.676, 2.417, 16.081], [-19.459, 5.175, 16.094], [-9.681, 5.344, 16.096], [-19.469, 2.585, 16.111], [-2.634, 3.842, 16.674], [-12.428, 1.062, 16.69], [-4.11, 1.109, 17.289], [-13.896, 3.844, 17.31], [-16.983, 3.848, 17.371], [-7.186, 1.099, 17.389], [-1.446, 1.096, 17.7], [-11.242, 3.861, 17.695], [-5.473, 3.871, 18.078], [-15.261, 1.075, 18.077], [-18.421, 1.11, 18.127], [-8.604, 3.883, 18.096], [-0.196, 3.885, 18.738], [-9.995, 1.101, 18.751], [-3.016, 5.215, 19.295], [-12.804, 2.409, 19.317], [-3.026, 2.538, 19.31], [-12.808, 5.291, 19.314], [-15.08, 3.861, 19.635], [-5.286, 1.105, 19.639], [-17.344, 5.307, 19.962], [-7.564, 2.506, 19.959], [-17.346, 2.428, 19.958], [-7.563, 5.169, 19.967], [-0.573, 1.12, 20.509], [-10.371, 3.87, 20.529], [-1.946, 3.895, 21.136], [-11.765, 1.09, 21.18], [-14.897, 1.081, 21.19], [-5.097, 3.919, 21.172], [-18.931, 3.889, 21.52], [-9.125, 1.08, 21.584], [-3.382, 1.126, 21.9], [-13.182, 3.858, 21.882], [-16.247, 3.856, 21.969], [-6.465, 1.047, 21.969], [-17.728, 1.146, 22.579], [-7.936, 3.795, 22.595]]}, "structure_relaxed_in_r2scan": {"lattice_angstrom": [[0.0, 5.545, 0.0], [-19.603, 0.0, 0.0], [7.233, -2.738, 39.261]], "species": ["Os", "Os", "Os", "Os", "Os", "Os", "Os", "Os", "Os", "Os", "Zr", "Zr", "Zr", "Zr", "Os", "Os", "Os", "Os", "Zr", "Zr", "Si", "Os", "Os", "Zr", "Si", "Si", "Si", "Ge", "Si", "Ge", "Si", "Ge", "Si", "Zr", "Ge", "Ge", "Ge", "Si", "Si", "Si", "Ge", "Ge", "Ge", "Ge", "Si", "Si", "Si", "Si", "Ge", "Ge", "Si", "Ge", "Si", "Si", "Ge", "Ge", "Si", "Si", "Si", "Si", "Si", "Ge", "Ge", "Ge", "Ge", "Ge", "Si", "Si", "Si", "Si", "Si", "Ge", "Ge", "Ge", "Ge", "Ge", "Si", "Si", "Si", "Si", "Si", "Ge", "Ge", "Ge", "Ge", "Ge", "Si", "Si", "Si", "Si", "Si", "Ge", "Ge", "Ge", "Ge", "Ge", "Si", "Si", "Si", "Si", "Si", "Ge", "Ge", "Ge", "Ge", "Ge", "Si", "Si", "Si", "Si", "Si", "Ge", "Ge", "Ge", "Ge", "Ge", "Si", "Si", "Si", "Si", "Si", "Ge", "Ge", "Ge", "Ge", "Ge", "Ge", "Ge", "Si", "Si", "Ge", "Si", "Ge", "Ge", "Si", "Si", "Si", "Si", "Ge", "Ge", "Ge", "Ge", "Si", "Si", "Ge", "Si", "Ge", "Ge", "Zr", "Si", "Zr", "Si", "Ge", "Ge", "Si", "Ge", "Si", "Zr", "Si", "Os", "Os", "Zr", "Zr", "Os", "Os", "Os", "Os", "Zr", "Zr", "Zr", "Zr", "Os", "Os", "Os", "Os", "Os", "Os", "Os", "Os", "Os", "Os", "Zr", "Zr", "Os", "Os", "Zr", "Zr", "Os", "Os", "Zr", "Zr", "Os", "Os", "Zr", "Zr", "Os", "Os", "Os", "Os", "Os", "Os", "Os", "Os", "Os", "Os", "Zr", "Zr", "Os", "Os", "Zr", "Zr", "Os", "Os", "Zr", "Zr", "Os", "Os", "Zr", "Zr"], "cartesian_positions_angstrom": [[-8.064, 2.582, -16.134], [-17.914, 5.26, -16.099], [-17.91, 2.305, -16.056], [-8.066, 5.146, -16.124], [-0.62, 3.754, -15.855], [-10.33, 1.145, -15.882], [-12.567, 5.395, -15.711], [-2.889, 5.185, -15.469], [-2.834, 2.454, -15.424], [-12.66, 2.577, -15.204], [-5.628, 1.171, -15.114], [-15.41, 3.699, -15.002], [-0.567, 0.971, -14.302], [-10.199, 3.734, -14.317], [-16.892, 1.002, -14.068], [-7.128, 3.861, -14.05], [-14.319, 0.815, -13.87], [-4.51, 3.77, -13.907], [-18.318, 3.766, -13.697], [-8.448, 0.993, -13.679], [-12.956, 4.417, -13.551], [-11.29, 0.809, -13.409], [-1.801, 3.962, -13.336], [-3.264, 1.152, -12.74], [-5.853, 5.43, -12.66], [-12.991, 2.267, -12.511], [-5.927, 2.262, -12.447], [-15.76, 4.825, -12.341], [-18.266, 1.261, -12.201], [-8.248, 3.761, -11.883], [-0.761, 2.373, -11.873], [-0.214, 4.854, -11.689], [-10.312, 2.27, -11.791], [-15.656, 2.105, -11.742], [-11.326, 4.501, -11.678], [-3.518, 3.842, -11.527], [-5.896, 1.467, -10.04], [-7.82, 5.45, -10.015], [-15.606, 5.425, -9.907], [-3.874, 5.613, -9.889], [-13.671, 1.438, -9.862], [-17.619, 1.258, -9.733], [-1.885, 1.551, -9.798], [-9.803, 1.321, -9.675], [-11.784, 5.534, -9.605], [-0.06, 5.584, -9.489], [-5.861, 2.812, -7.951], [-17.627, 2.765, -7.858], [-7.805, 4.21, -7.914], [-3.945, 4.279, -7.857], [-13.715, 2.693, -7.825], [-15.646, 4.111, -7.859], [-9.738, 2.79, -7.805], [-2.034, 2.849, -7.804], [-11.767, 4.073, -7.758], [-19.614, 4.083, -7.707], [-11.745, -0.006, -5.864], [-7.811, 0.009, -5.908], [-3.948, 0.034, -5.862], [0.001, 0.022, -5.847], [-15.676, -0.016, -5.899], [-13.72, 1.356, -5.854], [-9.774, 1.381, -5.869], [-5.88, 1.446, -5.929], [-1.984, 1.393, -5.888], [-17.622, 1.382, -5.887], [-9.802, 2.772, -3.921], [-5.881, 2.772, -3.921], [-1.96, 2.772, -3.921], [-17.643, 2.772, -3.921], [-13.722, 2.772, -3.921], [-11.762, 4.158, -3.921], [-7.841, 4.158, -3.921], [-3.921, 4.158, -3.921], [0.0, 4.158, -3.921], [-15.682, 4.158, -3.921], [-7.841, 0.0, -1.96], [-3.921, 0.0, -1.96], [0.0, 0.0, -1.96], [-15.682, 0.0, -1.96], [-11.762, 0.0, -1.96], [-9.802, 1.386, -1.96], [-5.881, 1.386, -1.96], [-1.96, 1.386, -1.96], [-17.643, 1.386, -1.96], [-13.722, 1.386, -1.96], [-5.881, 2.772, 0.0], [-1.96, 2.772, 0.0], [-17.643, 2.772, 0.0], [-13.722, 2.772, 0.0], [-9.802, 2.772, 0.0], [-7.841, 4.158, 0.0], [-3.921, 4.158, 0.0], [0.0, 4.158, 0.0], [-15.682, 4.158, 0.0], [-11.762, 4.158, 0.0], [-3.921, 0.0, 1.96], [0.0, 0.0, 1.96], [-15.682, 0.0, 1.96], [-11.762, 0.0, 1.96], [-7.841, 0.0, 1.96], [-5.881, 1.386, 1.96], [-1.96, 1.386, 1.96], [-17.643, 1.386, 1.96], [-13.722, 1.386, 1.96], [-9.802, 1.386, 1.96], [-1.96, 2.772, 3.921], [-17.643, 2.772, 3.921], [-13.722, 2.772, 3.921], [-9.802, 2.772, 3.921], [-5.881, 2.772, 3.921], [-3.921, 4.158, 3.921], [0.0, 4.158, 3.921], [-15.682, 4.158, 3.921], [-11.762, 4.158, 3.921], [-7.841, 4.158, 3.921], [-0.01, 0.007, 5.902], [-15.691, -0.006, 5.865], [-11.767, -0.02, 5.902], [-7.857, -0.001, 5.879], [-3.902, 0.027, 5.875], [-1.955, 1.423, 5.919], [-17.653, 1.379, 5.857], [-13.722, 1.352, 5.832], [-9.825, 1.38, 5.894], [-5.873, 1.382, 5.883], [-7.856, 4.063, 7.765], [-15.66, 4.103, 7.78], [-5.822, 2.833, 7.796], [-17.659, 2.785, 7.783], [-11.815, 4.107, 7.863], [-13.734, 2.694, 7.78], [-3.918, 4.275, 7.886], [-19.583, 4.212, 7.91], [-9.848, 2.741, 7.882], [-1.958, 2.854, 7.893], [-7.86, 5.542, 9.582], [-15.614, 5.529, 9.674], [-6.02, 1.512, 9.762], [-17.555, 1.378, 9.69], [-9.929, 1.214, 9.75], [-13.806, 1.507, 9.823], [-11.953, 5.44, 9.9], [-4.004, 0.068, 9.929], [-1.931, 1.573, 9.941], [-19.487, 5.501, 9.976], [-4.413, 3.716, 11.518], [-7.321, 2.488, 11.722], [-12.003, 2.22, 11.779], [-17.095, 2.411, 11.776], [-2.002, 5.292, 11.889], [-7.507, 5.163, 11.833], [-15.787, 4.679, 11.883], [-19.149, 3.865, 11.955], [-9.376, 1.172, 12.188], [-11.985, 4.937, 12.371], [-2.113, 2.356, 12.459], [-4.837, 1.053, 12.757], [-14.614, 2.774, 12.945], [-6.17, 3.982, 13.327], [-16.219, 1.012, 13.46], [-19.02, 1.154, 13.652], [-9.264, 3.906, 13.664], [-3.455, 3.927, 13.877], [-13.251, 1.072, 13.919], [-0.846, 3.912, 14.05], [-10.698, 1.081, 14.075], [-17.157, 3.943, 14.226], [-7.452, 1.122, 14.339], [-12.229, 3.79, 14.932], [-2.321, 1.066, 14.948], [-14.932, 2.512, 15.395], [-5.13, 2.469, 15.402], [-5.07, 5.195, 15.463], [-14.906, 5.343, 15.549], [-7.344, 3.873, 15.824], [-17.183, 1.095, 15.89], [-9.671, 2.348, 16.054], [-19.457, 5.161, 16.042], [-9.682, 5.286, 16.079], [-19.472, 2.578, 16.08], [-2.595, 3.842, 16.678], [-12.402, 1.053, 16.679], [-4.09, 1.116, 17.252], [-13.885, 3.841, 17.279], [-16.932, 3.854, 17.357], [-7.14, 1.118, 17.376], [-1.414, 1.102, 17.675], [-11.199, 3.838, 17.714], [-5.46, 3.894, 18.063], [-15.26, 1.066, 18.079], [-18.416, 1.11, 18.086], [-8.587, 3.859, 18.053], [-0.172, 3.894, 18.733], [-9.976, 1.102, 18.754], [-3.001, 5.181, 19.276], [-12.791, 2.382, 19.304], [-3.01, 2.517, 19.287], [-12.793, 5.257, 19.3], [-15.073, 3.832, 19.604], [-5.261, 1.16, 19.607], [-17.307, 5.322, 19.936], [-7.531, 2.45, 19.94], [-17.328, 2.441, 19.936], [-7.553, 5.112, 19.94], [-0.561, 1.114, 20.449], [-10.348, 3.866, 20.519], [-1.918, 3.901, 21.158], [-11.736, 1.064, 21.182], [-14.854, 1.08, 21.165], [-5.066, 3.984, 21.147], [-18.928, 3.903, 21.47], [-9.114, 1.063, 21.565], [-3.386, 1.178, 21.86], [-13.199, 3.843, 21.876], [-16.217, 3.895, 21.966], [-6.432, 1.053, 21.934], [-17.712, 1.169, 22.533], [-7.866, 3.757, 22.58]]}}], "notes_on_the_results": {"notes": ["the chemical potentials given are in the middle of the range that the two crystals allow; the search could add or remove atoms at those, as if from a reservoir, and the interface energy includes what that gained; had the two crystals been their only source, with pure elements left over, the same cells would give about 0.6 J/m², or less if those elements reacted in turn", "in its cell the two crystals have mixed, so the interface isn't abrupt: the barrier there is that of the mixed layer found, and not of the contact's own crystal and face, and the interface energy includes the heat of that reaction, as far as this thin cell and short search let it go"]}, "run_times": ["structure search with the learned potential PET-MAD (219 atoms): 851 s on 16 vCPUs (AMD EPYC).", "r²SCAN relaxation in our DFT code (219 atoms): 546 s on 60 vCPUs (AMD EPYC).", "r²SCAN single point in our DFT code (219 atoms): 642 s on 60 vCPUs (AMD EPYC)."]}